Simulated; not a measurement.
{"formula": "NiO", "space_group": "Fm-3m", "property": "the elastic constants, and the bulk, shear and Young's moduli", "method": {"name": "small strains, starting from the crystal as relaxed in optB86b-vdW", "program": "VASP 6.6.1", "run_in": "optB86b-vdW", "as_run": ["VASP strained the relaxed crystal, in optB86b-vdW."], "in_general": "The cell is strained slightly along each independent direction, its atoms are relaxed, and the elastic constants are read from the stresses, in the ground state's own method and magnetic order. The moduli are Hill's means for a dense polycrystal at 0 K. They say how a perfect crystal gives at first, and nothing of when it yields or breaks. Our DFT code, VASP or ABINIT gives the forces and stresses, and our own scripts fit the constants to them. Outside our DFT code they also relax the atoms, and they correct VASP's stress for its cutoff."}, "notes": ["VASP strained the relaxed crystal, in optB86b-vdW."], "values": {"bulk_modulus_in_GPa": 208, "shear_modulus_in_GPa": 78, "Young's_modulus_in_GPa": 208}, "structure": {"cell": {"a": 4.158}, "sites": [["Ni", "4a", 0, 0, 0], ["O", "4b", 0.5, 0.5, 0.5]], "relaxed_in": "optB86b-vdW", "starting_structure": "a measured one from the Crystallography Open Database"}, "notes_on_the_results": {"notes": ["Elastic constants in GPa (atoms relaxed under strains of about 1%, averaged over magnetic domains): C₁₁ = 374, C₁₂ = 125, C₄₄ = 56.6.", "A polycrystal, by Hill's mean: bulk modulus 208 GPa, shear modulus 78.0 GPa, Young's modulus 208 GPa, Poisson's ratio 0.33."]}, "run_times": {"this_calculation": ["The learned potential PET-OMat, finite-difference Hessian to precondition DFT's relaxation, 5 runs (4 atoms): 1 s each on 4 vCPUs (AMD EPYC), summing to 5 s.", "VASP, optB86b-vdW relaxation in a fixed cell for the elastic constants, 5 runs (4 atoms, 1,372 k-points, spin-polarised, 1 step): 66 s to 2.6 min each on 16 vCPUs, summing to 11 min.", "Together these used 2.9 vCPU-hours."]}}